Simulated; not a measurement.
{"formula": "CsCoOsP2", "space_group": "I-4m2", "property": "orbital make-up of the electronic states", "method": {"name": "r²SCAN, with Löwdin's projections of the states", "program": "our DFT code", "known_error": "In our tests on 61 crystals, our DFT code and VASP agreed within 0.05 eV on a centre and 1 point on a share nine times in ten, but another choice of orbitals often changes a share by 10 to 60% of itself, and typically moves a centre by 0.1 eV, or by 0.3 for an early metal's d and 0.7 for a metal's p."}, "notes": ["Our DFT code projects the states on free atoms' orbitals, made orthogonal by Löwdin's method, and our own script averages over energy, so counts and shares are approximate.", "A shell's centre is the mean energy of the middle 80% of its filled states, over all its element's atoms, and its marks are the means around their 10% and 90% points. Its count includes its share of the bonds, so a formally empty shell has one too.", "Energies are from the Fermi level, and states are counted down to −12 eV, or −17 for Cs 5p and P 3p. A shell may have gaps between its marks, so its centre is a mean and needn't be a level. Weight in a distant band can pull a mark far out, and the centre too.", "Densities of states are of both spins, and are converged to about 5%, except beside narrow peaks and in dips. Those at the Fermi level are averaged over about 0.1 eV, so beside a steep edge they take in its tail.", "The empty d shell of Cs isn't projected on, though those of Ca, Sr and Ba are. So the other atoms' figures take in part of that weight, and can read up to about a fifth higher than they would beside one of those three.", "The rest of the states lies in shells that aren't named, such as most elements' outer s, or in no orbital, as between the atoms. Most metals' empty p shells aren't projected on, so their neighbours' counts and shares take in part of that weight.", "These states are calculated without spin–orbit coupling, which would split Cs 5p and Os 5d."], "structure": {"cell": {"a": 3.83, "c": 14.629}, "sites": [["Cs", "2a", 0, 0, 0], ["Co", "2c", 0, 0.5, 0.25], ["Os", "2d", 0, 0.5, 0.75], ["P", "4e", 0, 0, 0.3334]], "relaxed_in": "r²SCAN", "starting_structure": "a calculated one from the Open Quantum Materials Database"}, "values": {"filled_shells": {"Cs 5p": {"electrons_per_atom": 6.0, "centre_eV": -9.49, "lower_mark_eV": -10.2, "upper_mark_eV": -8.7}, "Co 3d": {"electrons_per_atom": 8.0, "centre_eV": -1.62, "lower_mark_eV": -4.1, "upper_mark_eV": -0.5}, "Os 5d": {"electrons_per_atom": 7.2, "centre_eV": -3.29, "lower_mark_eV": -6.6, "upper_mark_eV": -0.7}, "P 3p": {"electrons_per_atom": 3.7, "centre_eV": -4.04, "lower_mark_eV": -6.2, "upper_mark_eV": -1.5}}, "states_at_the_fermi_level_per_eV_per_atom": 0.3, "mean_states_per_eV_per_atom_in_ranges_from_the_fermi_level": {"−1.5 to 0 eV": 1.06, "−0.3 to 0 eV": 0.39, "0 to 0.3 eV": 0.25, "0 to 1.5 eV": 0.29}, "shares_at_the_fermi_level_percent": {"Co 3d": 43, "P 3p": 25, "Os 5d": 23, "the rest": 9}, "states_at_the_fermi_level_per_eV_per_atom_of_its_element": {"Co 3d": 0.65, "Os 5d": 0.35, "P 3p": 0.19}}, "ground_state": {"method": "r²SCAN", "program": "our DFT code", "energy_above_hull_meV_per_atom": 0, "magnetic_order": "none"}, "notes_on_the_results": {"notes": ["Within 1.5 eV of the Fermi level the density of states, per eV and atom and averaged over about 0.1 eV, is highest (1.61) at −0.95 eV. It stays above half of that from −1.53 to −0.38 eV, which reaches beyond those 1.5 eV. Within 1.5 eV of the Fermi level it is lowest (0.16) at +0.40 eV."]}, "run_times": {"this_property": ["Our DFT code, r²SCAN single point with density of states (5 atoms, 10×10×10 k-mesh, 18×18×18 k-mesh for the density of states): 21 s on 16 vCPUs (Intel Xeon)."]}}